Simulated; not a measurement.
{"formula": "RbSrCdCl5", "space_group": "C2/c", "property": "band gap", "method": {"name": "HSE06, without phonons or spin–orbit coupling, but for the values that name the coupling", "program": "dft"}, "structure": {"cell": {"a": 9.07, "b": 12.563, "c": 9.943, "beta": 111.56}, "sites": [["Rb", "4e", 0, 0.3503, 0.25], ["Sr", "4a", 0, 0, 0], ["Cd", "4e", 0, 0.6808, 0.25], ["Cl", "4e", 0, 0.0982, 0.25], ["Cl", "8f", 0.1258, 0.2073, 0.6185], ["Cl", "8f", 0.1732, 0.4351, 0.9484]], "relaxed_in": "r²SCAN+rVV10", "starting_structure": "a calculated one from the Alexandria database"}, "values": {"band_gap_eV": 5.51, "gap_type": "direct", "valence_top_at": "Γ", "conduction_bottom_at": "Γ", "least_direct_gap_eV": 5.51, "band_gap_with_spin_orbit_eV": 5.49}, "ground_state": {"method": "r²SCAN+rVV10", "program": "dft", "energy_above_hull_meV_per_atom": 95, "band_gap_eV": 4.64, "magnetic_order": "none"}, "notes_on_the_results": {"notes": ["The gap with spin–orbit coupling is HSE06's, less the 0.02 eV that the coupling takes from the gap in r²SCAN on this structure."], "on_the_method": {"known_error": "In our tests on ten ionic halides to which it gave 4 to 6 eV, HSE06 was 1.1 to 2.6 eV narrower than the measured band gap."}}, "run_times": {"this_property": ["HSE06 single point with band energies (16 atoms, 12 k-points, bands at 4 k-points): 23 s on 16 vCPUs (Intel Xeon).", "r²SCAN single point (16 atoms, 3×3×3 k-mesh): 14 s on 4 vCPUs (Intel Xeon).", "r²SCAN single point (16 atoms, 84 k-points): 12 s on 16 vCPUs (Intel Xeon).", "r²SCAN single point with band energies (16 atoms, 3×3×3 k-mesh, bands at 51 k-points): 23 s on 16 vCPUs (Intel Xeon).", "r²SCAN single point with band energies (16 atoms, 3×3×3 k-mesh, bands at 5 k-points): 21 s on 4 vCPUs (Intel Xeon).", "r²SCAN+SOC single point with band energies (16 atoms, 3×3×3 k-mesh, with a search for the band edges over many further k-points): 37 s on 16 vCPUs (Intel Xeon).", "Together these used 28 vCPU-minutes.", "Of these, the runs added for a study of the band edges with spin–orbit coupling (methods run: r²SCAN, r²SCAN+SOC) used 22 vCPU-minutes.", "A calculation may also rest on runs that weren't added for it."]}}